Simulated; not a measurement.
{"formula": "Ag5Co3F12", "space_group": "P-62m", "property": "Bader charges", "method": {"name": "r²SCAN+U (U = 2.3 eV on Co), with Bader's analysis of the density", "program": "our DFT code", "known_error": "In our tests on over 100 crystals, our DFT code's and VASP's mean charges of an element differed by 0.01 e in the median, and by about 0.3 e at most, in perchlorates, where our DFT code's match a calculation with all the electrons."}, "notes": ["A Bader charge is not an oxidation state: in a salt it's usually smaller, and in an alloy it also counts how the atoms share the space.", "Our own script averages the atoms' charges, and gives any maximum of the density on a bond between two like atoms of a non-metal or metalloid to those atoms.", "Electrons between the atoms, as in an electride, count as an atom's unless the density has a maximum there.", "The remaining notes are on the crystal's structure and ground state.", "r²SCAN+U can choose the wrong magnetic order, or give one to a crystal that really has none."], "caution": "The crystal's structure or ground state is in some doubt; see the notes after the results.", "structure": {"cell": {"a": 9.888, "c": 3.153}, "sites": [["Ag", "2c", "1/3", "2/3", 0], ["Ag", "3f", 0.2783, 0, 0], ["Co", "3g", 0.658, 0, 0.5], ["F", "3f", 0.5292, 0, 0], ["F", "3f", 0.7923, 0, 0], ["F", "6k", 0.2174, 0.4455, 0.5]], "relaxed_in": "r²SCAN+U (U = 2.3 eV on Co)", "starting_structure": "a calculated one from the Alexandria database"}, "values": {"mean_charges_e": {"Ag": 0.83, "Co": 1.65, "F": -0.76}, "mean_basin_volumes_Å3": {"Ag": 17.7, "Co": 8.7, "F": 12.4}}, "ground_state": {"method": "r²SCAN+U", "program": "our DFT code", "energy_above_hull_meV_per_atom": 11, "magnetic_order": "ferromagnetic", "kind_of_order_is_decided_in_this_method": false}, "notes_on_the_results": {"notes": ["The remaining notes are on the crystal's structure and ground state.", "The magnetic order is undecided, since the lowest states are too close to rank with confidence.", "The crystal comes out as a metal with its U, which suits insulators: a U favours moments, and an order of charges or orbitals that would open a gap can be missed."]}, "run_times": {"this_property": ["Our DFT code, r²SCAN+U single point with Bader charges (20 atoms, 400 k-points, spin-polarised): 3.5 min on 16 vCPUs (AMD EPYC)."]}}